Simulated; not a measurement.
{"series": "Capture at the levels of Sr_Hf–v_O in monoclinic HfO₂", "what_changes": "the charge", "about": "These values are gathered from the members' own records, and the series may have further members that aren't given here. A pair of members is compared in the methods that have both. The methods disagree on it if two put it in opposite orders, each by more than any stated margin, and it's otherwise too close to tell if one is within that margin. Signs are counted likewise. A percentage is null where the mean size is within the margin. Agreement between methods doesn't show that they're right.", "quantities": [{"quantity": "the level above the valence band, in eV", "methods_and_checks": ["DFT, in supercells of 120 to 224 sites, with the screened hybrid HSE06, r²SCAN with 1/ε∞ of exact exchange (DD-r²SCAN), the middle-range hybrid HISS and plain r²SCAN. Each has its own band edges and its own curves, along the line between the two charges' minima. A small v is a vacancy. HSE06's levels passed their lab check, missing 55 measured ones, mostly in Si, Ge and GaN, by 0.13 eV on average (10% of the gap), while HISS's and r²SCAN's failed it. HSE06's differences within a host missed by 0.14 eV, nearly their own mean size, its only three in oxides were about 0.4 eV too shallow, and no gate oxide or silicon nitride was checked."], "members": [{"member": "(+1/0)", "note": "Its own record has further notes. It's outside the gap in r²SCAN.", "HSE06": 0.49, "DD-r²SCAN": 0.96, "r²SCAN": -0.08}, {"member": "(0/-1)", "HSE06": 4.37, "DD-r²SCAN": 4.78, "HISS": 5.0, "r²SCAN": 3.55}, {"member": "(-1/-2)", "HSE06": 4.95, "DD-r²SCAN": 5.47, "HISS": 5.62, "r²SCAN": 4.2}], "agreement": {"margin": 0.03, "all methods": {"on_each_member's_sign": {"agree": 2}, "on_each_pair's_order": {"agree": 3, "disagree": 0}}, "DD-r²SCAN against HSE06": {"on_each_member's_sign": {"agree": 3, "disagree": 0}, "on_each_pair's_order": {"agree": 3, "disagree": 0}, "mean_difference": 0.467, "mean_absolute_difference_as_percent_of_the_mean_size": 14.3, "mean_absolute_difference_in_changes_between_members_as_percent_of_their_mean_size": 2.5}, "r²SCAN against HSE06": {"on_each_member's_sign": {"agree": 2}, "on_each_pair's_order": {"agree": 3, "disagree": 0}, "mean_difference": -0.713, "mean_absolute_difference_as_percent_of_the_mean_size": 21.8, "mean_absolute_difference_in_changes_between_members_as_percent_of_their_mean_size": 5.6}, "HISS against HSE06": {"on_each_member's_sign": {"agree": 2, "disagree": 0}, "on_each_pair's_order": {"disagree": 0}, "mean_difference": 0.65, "mean_absolute_difference_as_percent_of_the_mean_size": 13.9, "mean_absolute_difference_in_changes_between_members_as_percent_of_their_mean_size": 6.9}}}, {"quantity": "the mean of the two charges' relaxation energies, in eV", "methods_and_checks": ["DFT, in supercells of 120 to 224 sites, with the screened hybrid HSE06, r²SCAN with 1/ε∞ of exact exchange (DD-r²SCAN), the middle-range hybrid HISS and plain r²SCAN. Each has its own band edges and its own curves, along the line between the two charges' minima. A small v is a vacancy. These missed their lab check: 20 in HSE06, mostly in GaN, were too large by 0.17 eV on average (53% of their mean), as an offset and not a factor, though changes within a host were good to 28%."], "members": [{"member": "(+1/0)", "note": "Its own record has further notes. HSE06's, DD-r²SCAN's and r²SCAN's rest on an extended curve.", "HSE06": 1.28, "DD-r²SCAN": 1.28}, {"member": "(0/-1)", "HSE06": 1.33, "DD-r²SCAN": 1.39, "HISS": 1.43, "r²SCAN": 1.25}, {"member": "(-1/-2)", "HSE06": 0.97, "HISS": 1.04}]}, {"quantity": "the classical barrier to capturing an electron, in eV, where the level is in the gap and the curves give one under 2.5", "methods_and_checks": ["DFT, in supercells of 120 to 224 sites, with the screened hybrid HSE06, r²SCAN with 1/ε∞ of exact exchange (DD-r²SCAN), the middle-range hybrid HISS and plain r²SCAN. Each has its own band edges and its own curves, along the line between the two charges' minima. A small v is a vacancy. These missed their lab check: half of 16 in HSE06 were 0.12 to 2.3 eV where the measured activation energy is under 0.09, so a high one doesn't show that the real capture is slow."], "members": [{"member": "(+1/0)", "note": "Its own record has further notes. HSE06's rests on an extended curve."}, {"member": "(0/-1)", "note": "DD-r²SCAN's and HISS's rest on an extended curve.", "HSE06": 0.0, "DD-r²SCAN": 0.03, "HISS": 0.0, "r²SCAN": 0.01}, {"member": "(-1/-2)", "HSE06": 0.01, "DD-r²SCAN": 0.01, "HISS": 0.0, "r²SCAN": 0.07}]}, {"quantity": "the classical barrier to capturing a hole, in eV, where the level is in the gap and the curves give one under 2.5", "methods_and_checks": ["DFT, in supercells of 120 to 224 sites, with the screened hybrid HSE06, r²SCAN with 1/ε∞ of exact exchange (DD-r²SCAN), the middle-range hybrid HISS and plain r²SCAN. Each has its own band edges and its own curves, along the line between the two charges' minima. A small v is a vacancy. These missed their lab check: half of 16 in HSE06 were 0.12 to 2.3 eV where the measured activation energy is under 0.09, so a high one doesn't show that the real capture is slow."], "members": [{"member": "(+1/0)", "note": "Its own record has further notes. HSE06's and DD-r²SCAN's rest on an extended curve.", "DD-r²SCAN": 0.01}, {"member": "(0/-1)"}, {"member": "(-1/-2)", "note": "HSE06's is over 2.5."}]}]}